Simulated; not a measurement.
{"formula": "KCuF3", "space_group": "I4/mcm", "property": "the optical frequencies, with the atoms that move in each", "method": {"name": "lattice dynamics at Γ, starting from the crystal as relaxed in r²SCAN+U (U = 3 eV on Cu)", "program": "our DFT code", "run_in": "r²SCAN+U", "as_run": ["Our DFT code calculated the vibrations at Γ from displacements in r²SCAN+U, for the relaxed crystal, in its magnetic order."], "in_general": "The harmonic frequencies at the zone centre of the primitive cell are calculated in the ground state's own method and magnetic order, for a metal or an insulator. They leave out the longitudinal shift, anharmonicity and the rest of the zone, so they can't show that a crystal is stable. Against 15 or more crystals' measurements, r²SCAN's and HSE06's highest frequency was typically 2 or 3% off, more if soft. Our DFT code gives the force constants, or VASP the forces on displaced atoms, from which our own scripts take them. The scripts impose the crystal's symmetry and the acoustic sum rule, and find the modes."}, "notes": ["Our DFT code calculated the vibrations at Γ from displacements in r²SCAN+U, for the relaxed crystal, in its magnetic order."], "structure": {"cell": {"a": 5.825, "c": 7.854}, "sites": [["K", "4a", 0, 0, 0.25], ["Cu", "4d", 0, 0.5, 0], ["F", "4b", 0, 0.5, 0.25], ["F", "8h", 0.2287, 0.7287, 0]], "relaxed_in": "r²SCAN+U (U = 3 eV on Cu)", "starting_structure": "a measured one from the Crystallography Open Database"}, "values": {"lowest_optical_vibration_at_Γ_in_cm⁻¹": 46, "highest_vibration_at_Γ_without_the_longitudinal_shift_in_cm⁻¹": 541}, "notes_on_the_results": {"notes": ["Optical vibrations at Γ in cm⁻¹, each with the element that has the largest share of its kinetic energy: 46 (×2, 99% F), 71 (100% F), 125 (×2, 73% K), 126 (×2, 99% K), 128 (75% K), 136 (100% K), 158 (×2, 72% F), 180 (92% F), 195 (×2, 57% Cu), 215 (100% F), 232 (70% F), 232 (100% F), 236 (×2, 63% F), 249 (×2, 100% F), 289 (92% Cu), 386 (100% F), 479 (85% F), 496 (×2, 70% F), 541 (100% F). In a polar crystal these are the transverse frequencies.", "Each element's frequency in cm⁻¹, if one of its atoms moved in every primitive cell, all in step, with the other atoms held, as a root mean square over sites and directions: K 120, Cu 252 and F 282. The root mean square of all the frequencies at Γ, with the three acoustic ones as zero, is 252 cm⁻¹."]}, "run_times": {"this_calculation": ["Our DFT code, r²SCAN+U finite-difference Γ-point phonons with their ground state (20 atoms, 64 k-points, spin-polarised): 17 min on 16 vCPUs (Intel Xeon)."]}}